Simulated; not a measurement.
{"material": "MgAl₂S₄ on MoTe₂", "family": "stacked monolayers of unlike semiconductors", "design": {"first": "MoTe2", "second": "MgAl2S4"}, "what": "The band offsets of one monolayer on another. The barrier for an electron is the second sheet's conduction edge less the first's, and for a hole the first's valence edge less the second's. Where a sheet's two faces are of different elements, the one named last faces the other sheet. A polar sheet's free structure may be given either way up. No sheet's stability was tested. Structures are Cartesian, in Å.", "method": "Each free sheet is relaxed in r²SCAN+rVV10 within its structure type, after a rough relaxation in PBEsol. Its band edges against the vacuum are HSE06's, with r²SCAN's shift by spin–orbit coupling. A slightly strained common cell, relaxed in r²SCAN+rVV10, adds the dipole that joining makes. It stands for a twisted or incommensurate stack, on which the spacing and binding depend. The sheets' mixing of states and screening of each other are left out, as are excitons, and an alloy is one ordered cell. All is in VASP, without spin polarisation.", "check_against_measurements": {"summary": "No barrier for electrons was scored against a measurement in this family. Five between dichalcogenides of Mo, W or Pt were missed by 0.07 eV on average (Baranowski 2017, Li 2021, Catanzaro 2023, Zhao 2024, Zhang 2025). The one that was found for another sheet, from MoS₂ into BN, is converted from two measurements for holes that disagree (Xing 2020, Huberich 2026), and the calculation is 1.3 eV under their mean. The barrier for holes failed its check, mostly through doubtful measurements that it missed by up to 2.8 eV, as from WSe₂ into SnS₂ (Zribi 2019). It was 0.4 to 0.5 eV too small into BN from three dichalcogenides (Ulstrup 2019, Sushko 2020, Magorrian 2022), and 0.4 too large from MoSe₂ into PbI₂ (Xiao 2020). From WS₂ into GaS it is 0.97 eV, against 0.58 for stoichiometric GaS and 0.92 for a sulphur-poor film (Lu 2021). The least change below is a guess from those misses. No binding energy was checked.", "properties": {"barrier for electrons": {"bar": "unchecked", "least_change_taken_as_resolved": "0.6 eV"}}, "failed": {"barrier for holes": "an error in a change of 1.12 eV, against a bar of 0.35 and 1.07 for predicting no change, mostly through three doubtful measurements among nine"}}, "first": {"name": "MoTe2", "formula": "MoTe2", "structure_type": "trigonal prisms, like MoS₂", "edges_against_the_facing_vacuum_eV": {"r2SCAN": {"valence": -5.036, "conduction": -3.867}, "HSE06": {"valence": -5.216, "conduction": -3.713}, "HSE06_with_spin_orbit_shift": {"valence": -5.084, "conduction": -3.716}}, "edges_in_this_cell's_zone": ["K", "K"], "gap_eV": 1.367, "least_direct_gap_eV": 1.367, "vacuum_rise_from_far_to_facing_side_eV": 0.0, "before_relaxing": {"symbols": ["Te", "Mo", "Te"], "cell": [[3.5894, 0.0, 0.0], [-1.7947, 3.108512, 0.0], [0.0, 0.0, 17.58497]], "positions": [[0.0, 2.072341, 7.0], [0.0, 0.0, 8.792485], [0.0, 2.072341, 10.58497]]}, "relaxed": {"symbols": ["Te", "Mo", "Te"], "cell": [[3.542262, 0.0, 0.0], [-1.771131, 3.067689, 0.0], [0.0, 0.0, 17.591053]], "positions": [[-0.0, 2.045126, 7.0], [-0.0, 0.0, 8.795526], [-0.0, 2.045126, 10.591053]]}}, "second": {"name": "MgAl2S4", "formula": "MgAl2S4", "structure_type": "octahedra between two planes of tetrahedra", "edges_against_the_facing_vacuum_eV": {"r2SCAN": {"valence": -5.553, "conduction": -3.004}, "HSE06": {"valence": -5.929, "conduction": -2.881}, "HSE06_with_spin_orbit_shift": {"valence": -5.899, "conduction": -2.881}}, "edges_in_this_cell's_zone": ["Γ", "M"], "gap_eV": 3.018, "least_direct_gap_eV": 3.237, "vacuum_rise_from_far_to_facing_side_eV": -0.0, "before_relaxing": {"symbols": ["Mg", "S", "Al", "S", "Al", "S", "S"], "cell": [[3.715232, 0.0, 0.0], [-1.857616, 3.217485, 0.0], [0.0, 0.0, 23.038373]], "positions": [[0.0, 0.0, 11.519186], [-0.0, 2.14499, 10.138035], [-0.0, 2.14499, 7.967679], [1.857616, 1.072495, 12.900337], [1.857616, 1.072495, 15.070693], [0.0, 0.0, 7.0], [0.0, 0.0, 16.038372]]}, "relaxed": {"symbols": ["Mg", "S", "Al", "S", "Al", "S", "S"], "cell": [[3.6778, 0.0, 0.0], [-1.8389, 3.185068, 0.0], [0.0, 0.0, 22.991426]], "positions": [[0.0, 0.0, 11.495713], [-0.0, 2.123379, 10.111002], [-0.0, 2.123379, 7.956874], [1.8389, 1.061689, 12.880424], [1.8389, 1.061689, 15.034552], [0.0, 0.0, 7.0], [0.0, 0.0, 15.991426]]}}, "alignment": "type I, with both carriers lowest in MoTe₂", "barriers_from_first_into_second_eV": {"electron": 0.716, "hole": 0.935}, "stack": {"principal_strains": [[0.0193, 0.0193], [-0.0183, -0.0183]], "spacing_A": 3.746, "rigid_binding_meV_per_A2": 14.14, "rise_of_second_sheet_by_the_dipole_eV": -0.119, "before_relaxing": {"symbols": ["Te", "Mo", "Te", "Te", "Mo", "Te", "Te", "Mo", "Te", "Te", "Mo", "Te", "Te", "Mo", "Te", "Te", "Mo", "Te", "Te", "Mo", "Te", "Mg", "S", "Al", "S", "Al", "S", "S", "Mg", "S", "Al", "S", "Al", "S", "S", "Mg", "S", "Al", "S", "Al", "S", "S", "Mg", "S", "Al", "S", "Al", "S", "S", "Mg", "S", "Al", "S", "Al", "S", "S", "Mg", "S", "Al", "S", "Al", "S", "S", "Mg", "S", "Al", "S", "Al", "S", "S"], "cell": [[9.552927, 0.0, 0.0], [-4.776463, 8.273077, 0.0], [0.0, 0.0, 30.074479]], "positions": [[4.094112, 0.787912, 7.0], [6.141168, 1.181868, 8.795526], [4.094112, 0.787912, 10.591053], [3.41176, 4.333517, 7.0], [5.458816, 4.727473, 8.795526], [3.41176, 4.333517, 10.591053], [0.682352, 1.96978, 7.0], [2.729408, 2.363736, 8.795526], [0.682352, 1.96978, 10.591053], [2.729408, 7.879121, 7.0], [0.0, 0.0, 8.795526], [2.729408, 7.879121, 10.591053], [0.0, 5.515385, 7.0], [2.047056, 5.909341, 8.795526], [0.0, 5.515385, 10.591053], [6.82352, 3.151648, 7.0], [-0.682352, 3.545605, 8.795526], [6.82352, 3.151648, 10.591053], [-3.41176, 6.697253, 7.0], [-1.364704, 7.091209, 8.795526], [-3.41176, 6.697253, 10.591053], [1.674704, 7.261209, 18.578766], [2.357056, 5.291428, 19.963477], [2.357056, 5.291428, 22.117605], [0.31, 5.685385, 17.194055], [0.31, 5.685385, 15.039927], [1.674704, 7.261209, 23.074479], [1.674704, 7.261209, 14.083053], [4.404112, 4.897473, 18.578766], [5.086464, 2.927692, 19.963477], [5.086464, 2.927692, 22.117605], [3.039408, 3.321649, 17.194055], [3.039408, 3.321649, 15.039927], [4.404112, 4.897473, 23.074479], [4.404112, 4.897473, 14.083053], [7.133519, 2.533736, 18.578766], [7.815871, 0.563956, 19.963477], [7.815871, 0.563956, 22.117605], [5.768815, 0.957912, 17.194055], [5.768815, 0.957912, 15.039927], [7.133519, 2.533736, 23.074479], [7.133519, 2.533736, 14.083053], [-1.737056, 6.079341, 18.578766], [-1.054704, 4.10956, 19.963477], [-1.054704, 4.10956, 22.117605], [6.451168, 4.503517, 17.194055], [6.451168, 4.503517, 15.039927], [-1.737056, 6.079341, 23.074479], [-1.737056, 6.079341, 14.083053], [0.992352, 3.715605, 18.578766], [1.674704, 1.745824, 19.963477], [1.674704, 1.745824, 22.117605], [-0.372352, 2.139781, 17.194055], [-0.372352, 2.139781, 15.039927], [0.992352, 3.715605, 23.074479], [0.992352, 3.715605, 14.083053], [3.72176, 1.351868, 18.578766], [-0.372352, 7.655165, 19.963477], [-0.372352, 7.655165, 22.117605], [-2.419408, 8.049121, 17.194055], [-2.419408, 8.049121, 15.039927], [3.72176, 1.351868, 23.074479], [3.72176, 1.351868, 14.083053], [0.31, 0.17, 18.578766], [5.768816, 6.473297, 19.963477], [5.768816, 6.473297, 22.117605], [3.72176, 6.867253, 17.194055], [3.72176, 6.867253, 15.039927], [0.31, 0.17, 23.074479], [0.31, 0.17, 14.083053]]}, "relaxed": {"symbols": ["Te", "Mo", "Te", "Te", "Mo", "Te", "Te", "Mo", "Te", "Te", "Mo", "Te", "Te", "Mo", "Te", "Te", "Mo", "Te", "Te", "Mo", "Te", "Mg", "S", "Al", "S", "Al", "S", "S", "Mg", "S", "Al", "S", "Al", "S", "S", "Mg", "S", "Al", "S", "Al", "S", "S", "Mg", "S", "Al", "S", "Al", "S", "S", "Mg", "S", "Al", "S", "Al", "S", "S", "Mg", "S", "Al", "S", "Al", "S", "S", "Mg", "S", "Al", "S", "Al", "S", "S"], "cell": [[9.552927, 0.0, 0.0], [-4.776463, 8.273077, 0.0], [0.0, 0.0, 30.35964]], "positions": [[4.094489, 0.785456, 7.001321], [6.144936, 1.182419, 8.769784], [4.098879, 0.780771, 10.536814], [3.408389, 4.333588, 7.001285], [5.453536, 4.731804, 8.771182], [3.405875, 4.329633, 10.544616], [0.682302, 1.970615, 7.001274], [2.727809, 2.361214, 8.77239], [0.683134, 1.968465, 10.550334], [2.732077, 7.879212, 7.001096], [0.003617, 0.001263, 8.773158], [2.737204, 7.884524, 10.545915], [0.00146, 5.515065, 7.001695], [2.046397, 5.911478, 8.775136], [0.002042, 5.516769, 10.551299], [6.824507, 3.155008, 7.001413], [-0.679172, 3.547798, 8.774925], [6.81883, 3.159727, 10.537227], [-3.412198, 6.69788, 7.0], [-1.36587, 7.085408, 8.773002], [-3.414426, 6.697078, 10.550738], [1.673331, 7.256271, 18.804193], [2.360111, 5.297822, 20.220729], [2.355741, 5.292015, 22.370388], [0.311014, 5.678526, 17.420759], [0.307912, 5.682308, 15.274065], [1.674363, 7.260375, 23.359624], [1.667718, 7.259338, 14.291651], [4.39916, 4.905284, 18.807762], [5.078371, 2.931613, 20.222048], [5.086872, 2.926907, 22.37072], [3.044932, 3.314513, 17.428455], [3.038921, 3.326835, 15.280941], [4.403192, 4.896815, 23.356574], [4.41036, 4.900244, 14.292403], [7.122966, 2.553026, 18.827988], [7.800902, 0.56837, 20.221696], [7.816632, 0.562459, 22.371045], [5.775145, 0.959807, 17.42777], [5.765933, 0.956416, 15.281576], [7.132824, 2.532057, 23.35964], [7.136007, 2.527673, 14.301403], [-1.725055, 6.074824, 18.808121], [-1.05238, 4.109115, 20.225027], [-1.056759, 4.108778, 22.374487], [6.452773, 4.509912, 17.421572], [6.455633, 4.504599, 15.274872], [-1.738203, 6.08037, 23.356373], [-1.735092, 6.080117, 14.284142], [1.000918, 3.718317, 18.834284], [1.676862, 1.742459, 20.221662], [1.675234, 1.745677, 22.370182], [-0.372773, 2.142748, 17.428381], [-0.367149, 2.137999, 15.28104], [0.992151, 3.715216, 23.356436], [0.993775, 3.716986, 14.284628], [3.725013, 1.330824, 18.832257], [-0.365639, 7.646415, 20.222215], [-0.372154, 7.655602, 22.372144], [-2.429296, 8.046233, 17.425649], [-2.420837, 8.048202, 15.278506], [3.721841, 1.351553, 23.357272], [3.718743, 1.358241, 14.301252], [0.291857, 0.168155, 18.8364], [5.773474, 6.471501, 20.218317], [5.768186, 6.471857, 22.368145], [3.721492, 6.869021, 17.41775], [3.723085, 6.871056, 15.270587], [0.312477, 0.169002, 23.35662], [0.312439, 0.17061, 14.280508]]}}, "run_times": ["r²SCAN+rVV10 relaxation of a free sheet in VASP, on 9×9 k-points, 2 runs (3 to 7 atoms): 271 to 466 s each on 16 vCPUs (AMD EPYC, Intel Xeon).", "r²SCAN and HSE06 bands of a free sheet in VASP, on 18×18 k-points (3 atoms): 262 s on 16 vCPUs (Intel Xeon).", "r²SCAN bands of a free sheet with spin–orbit coupling in VASP, on 36×36 k-points (3 atoms): 440 s on 16 vCPUs (Intel Xeon).", "r²SCAN and HSE06 bands of a free sheet in VASP, on 12×12 k-points (7 atoms): 626 s on 16 vCPUs (AMD EPYC).", "r²SCAN bands of a free sheet with spin–orbit coupling in VASP, on 24×24 k-points (7 atoms): 370 s on 16 vCPUs (AMD EPYC).", "r²SCAN+rVV10 search for the stack's spacing in VASP, on 3×3 k-points, 2 runs (70 atoms): 1,854 to 2,346 s each on 16 vCPUs (AMD EPYC).", "r²SCAN+rVV10 relaxation of the stack in VASP, on 3×3 k-points, 2 runs (70 atoms): 2,382 to 3,305 s each on 16 vCPUs (AMD EPYC, Intel Xeon).", "r²SCAN+rVV10 energy and dipole of the stack in VASP, on 3×3 k-points (70 atoms): 1,792 s on 16 vCPUs (AMD EPYC).", "r²SCAN+rVV10 energy and dipole of the stack's lower sheet in VASP, on 3×3 k-points (21 atoms): 302 s on 16 vCPUs (AMD EPYC).", "r²SCAN+rVV10 energy and dipole of the stack's upper sheet in VASP, on 3×3 k-points (49 atoms): 577 s on 16 vCPUs (AMD EPYC)."]}